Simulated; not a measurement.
{"film": "amorphous Ga–Zn oxide (Ga:Zn = 2:1)", "defect": "one F in place of an O", "series": "F atoms in place of O in amorphous Ga–Zn oxide (Ga:Zn = 2:1), from site to site", "method": "Plane-wave PAW DFT in our DFT code, at the one k-point (¼, ¼, ¼) and at the film's own fixed lattice. r²SCAN found the structures, with the middle of a smooth cutoff at 330 eV in the searches and then at 540 eV. HSE06, DD-PBE0 and HISS are single points at those structures, at 510 eV. DD-PBE0 has 1/ε∞ = 0.313 of exact exchange, by the film's calculated ε∞, and HISS is a double range-separated hybrid. An even number of electrons was relaxed without spin, and then tested for a lower magnetic state in r²SCAN, but not in the hybrids. \"HSE06, relaxed\" is no single point, but has each structure converged again in HSE06. At each charge DFT relaxed starting structures about the site. Where a first round of those gave a form of the wanted sort, with an even number of electrons, a learned potential proposed more. The lowest form of that sort was taken, which needn't be the lowest in the cell. Where hops were searched, it then settled, step by step, into any lower minimum that it reaches with its charge kept, either over less than 0.2 eV or, if that minimum is no hop away, by a way no higher than its lowest hop. The film wasn't annealed about it. At +1 it's the ion F⁻ at the chosen O's site, or within 2.5 Å of it. At −1, r²SCAN searched for a form that traps two further electrons on metals, of which one lies within 4.2 Å of that site or of the ion. Where there is none, or the level (+1/−1) lies over the conduction edge, it's a shallow donor as far as this search shows, and any such trap is at most metastable. Its starts had the ion at or beside its site, so that form and level are for an ion that has had no time to diffuse away. Parting into a neutral vacancy and a distant ion is often lower, and is estimated apart, where both were calculated. That adds the vacancy's formation energy to that of the added ion that is its cell's lowest in r²SCAN, with no interaction or barrier. Charge 0 wasn't searched, since all three traps of one electron that we tested gave it to the band in a larger cell. A formation energy has the Fermi level at the same method's conduction edge, counts F from ½F₂ and O from ½O₂ at rest, and has Kumagai and Oba's correction for a charge's images. A level (q/q′) is the Fermi level at which those charges' lowest forms tie. Unless they say otherwise, levels are counted from the same method's conduction edge in the perfect cell, with its atoms at rest, so a positive one is in the band. The valence edge is that cell's highest filled level, and a level under it means that the holes would rather be in the band. Two charges' forms may lie at different places, and what is calculated from both then includes the energy of that move. The edges are from a 2×2×2 mesh through Γ. Electrons that spread over more than a quarter of the atoms are the band's, and give no value. Atoms' charges and spins, lengths and harmonic wavenumbers are r²SCAN's, the last with all but the defect's own atoms held. A free energy adds the ideal gases, those atoms' modes and an O₂'s spin states, less the chosen O's three modes for each O of the film that those atoms include or replace, and no other change in the film's vibrations or edges. To see whether the glass itself had relaxed, each of r²SCAN's forms was undone and relaxed, which can miss a gain. A form one hop away wasn't, and may include one. It's the end of a hop that was recorded, and others may end lower. In, Ga and Zn count as bonded to O, F or N within 2.65, 2.35 and 2.5 Å, and to Cl within 0.35 more. Two anions are bonded within 2.1 Å, or 2.3 with Cl. A metal's count of O leaves out an added O₂. Its bond to O is broken or made if it passes that length by 0.15 Å on both sides. Coordinates are in Å from the middle of the defect's anions, or from the O that has most of a lone hole, as are a form's distances to the chosen site and to other forms. The film's change leaves out any atom that is added or taken out, with its bonds.", "film's_making": "The film is modelled by 8 cubic, periodic and stoichiometric cells of 168 atoms, with no surface and no hydrogen of their own. A learned potential cooled each from a melt, at 10 K/ps from 1,900 to 700 K, at no pressure. r²SCAN relaxed the cells to zero pressure, though a cube keeps a shear stress of about 1 GPa, and aged them: it put a vacancy (neutral, and +2) or a proton at each O, or a hydride beside each metal atom, relaxed, undid that and relaxed again, and kept any form that was over 0.04 eV lower with no O–O or metal–metal bond. A wider search can still find lower ones. A sputtered or ALD film isn't made so, and its structure may differ.", "known_errors": "At 30 sites of ten such defects in three compositions, r²SCAN's search was repeated with up to twice the starts and other random shakes. Of their 55 forms, 51 kept their energy within 0.05 eV. The other four differed by 0.3 to 0.5 eV (20 to 35% of r²SCAN's mean gap), two each way, so a search can miss a lower form. The two that fell were among the five traps beside F or Cl, so the level (+1/−1) may well be too high, there by 0.15 eV. In cells four times as large, relaxed again in r²SCAN at the lower cutoff and with no new search, 55 formation energies moved by 0.13 eV, and 39 levels by 0.12 (root mean squares; both about 9% of that gap). Those of charged added O, of two holes and of two trapped electrons moved by up to 0.5. At the same structures, 16 r²SCAN levels differed in VASP by 0.04 eV, and 47 formation energies by 0.08 (root mean squares; 3 and 6% of that gap). From each method's conduction edge, 27 two-electron levels of added O, and of N, F or Cl in an O's place, lay on average 0.60 eV higher in r²SCAN than in the RPA with G₀W₀'s edge, and 0.42 higher in HSE06 (20 and 14% of G₀W₀'s gap). DD-PBE0's and HISS's differed from the RPA's by 2 and 4% of it (root mean squares).", "lab_check": "No energy or level of this defect in an amorphous film was compared with a measurement, so those and their trends with composition are unchecked. In crystals, the enthalpies of making ZnF₂ and GaF₃ from their metals' oxides and F₂, with O₂ given off, were compared with measured ones, at 298 K and with r²SCAN's harmonic modes. HSE06's were 2.5% off (0.05 eV for each F; a root mean square), within our bar of 0.2 eV, r²SCAN's and DD-PBE0's 3%, and HISS's 6%. In crystalline In₂O₃ and ZnO, r²SCAN's search found no form that traps further electrons. That agrees with measured films of In₂O₃ and (Mg,Zn)O, in which F is a shallow donor, though most of their F gives no carrier. HSE06's gap of amorphous InGaZnO₄ is 21% under measured ones, and DD-PBE0's and HISS's are 8 to 9% over.", "cell": {"atoms": "Ga48 Zn24 O96", "side_Å": 12.83, "film's_density_g/cm³": 5.08}, "site": "cell 1, site 127 (Ga2Zn), an O that was chosen at random, apart from its cell's others", "that_O_in_the_perfect_film": {"its_metals_(and_how_many_O_each_has)": "Ga at 1.81 Å (4 O), Ga at 1.88 Å (4 O), Zn at 1.99 Å (4 O)", "Bader_charge_e": -1.31, "electron's_potential_energy_over_the_mean_at_O_eV": 0.13, "atoms_within_3.5_Å_of_it_xyz": "O 0.00 0.00 0.00; Ga -1.36 0.19 1.18; Ga 1.35 1.30 -0.18; Zn 1.00 -1.31 -1.11; O 2.26 0.19 -1.30; O -1.75 2.03 0.98; O 0.42 2.69 -1.06; O 1.33 -1.52 2.22; O -2.97 -0.55 0.62; O -1.66 -1.95 -1.71; O -0.89 0.28 2.94; Zn -1.13 1.90 -2.18; Ga -2.91 -0.67 -1.24; O -2.69 1.10 -1.50; O 1.75 -2.85 -0.27; O 2.25 2.22 1.16"}, "cell's_gap_eV": {"r²SCAN": 2.09, "HSE06": 3.31, "DD-PBE0": 4.66, "HISS": 4.27, "HSE06, relaxed": 3.34}, "calculated_static_permittivity_in_the_correction": 10.4, "charges": [{"charge": "+1", "starting_structures": "26", "it_is": "a fluoride ion", "its_anions": [{"atom": "F", "its_metals_(and_how_many_O_each_has)": "Ga at 1.87 Å (3 O), Ga at 2.07 Å (4 O), Zn at 2.42 Å (4 O)", "Bader_charge_e": -0.79}], "from_the_chosen_site_Å": 0.44, "film's_change": {"furthest_move": "O by 1.28 Å", "move_over_0.5_Å": "6 O, 1 Ga and 2 Zn", "bonds_broken": "2 Ga–O and 2 Zn–O", "bonds_made": "2 Ga–O and 3 Zn–O"}, "atoms_within_3.5_Å_xyz": "F 0.00 0.00 0.00; Ga -1.49 0.19 1.12; Ga 1.46 1.46 -0.14; Zn 1.29 -1.43 -1.46; O 2.27 0.15 -1.17; O -0.75 0.02 2.75; O -2.04 1.90 0.68; O 0.42 2.48 1.45; O 0.57 2.50 -1.39; O -2.87 -0.62 0.32; O 1.61 -1.59 1.96; O -1.06 -2.04 -1.93; O -2.30 0.64 -2.02; Zn -0.81 1.68 -2.62; Ga -2.67 -1.13 -1.47; O -1.09 -3.17 0.93", "its_own_atoms'_wavenumbers_cm⁻¹": [478, 241, 186], "formation_energy_eV": {"r²SCAN": -0.21, "HSE06": 0.01, "DD-PBE0": 0.49, "HISS": 0.3, "HSE06, relaxed": 0.02}, "of_which_the_images'_correction_in_r²SCAN_eV": 0.11, "to_add_for_a_free_energy_eV": {"against": "1 bar of F₂ and 0.2 bar of O₂"}}, {"charge": "−1", "starting_structures": "46, of which 19 shared their charge with a band, or had no bond to hold it", "it_is": "a fluoride ion, with two electrons trapped near it", "its_anions": [{"atom": "F", "its_metals_(and_how_many_O_each_has)": "Zn at 2.09 Å (3 O), Zn at 2.17 Å (4 O), Ga at 2.17 Å (4 O)", "Bader_charge_e": -0.83}], "trapped_electrons": {"of_the_highest_filled_level": "Ga with 3 O has 19% (and gains 0.62 e), Ga with 3 O has 19% (and gains 0.54 e)", "closest_of_those_metals": "Ga–Ga at 2.50 Å, against 3.23 in the perfect film"}, "from_the_chosen_site_Å": 1.75, "film's_change": {"furthest_move": "Ga by 0.40 Å"}, "atoms_within_3.5_Å_xyz": "F 0.00 0.00 0.00; Zn 1.69 -1.19 0.33; Zn -0.56 2.03 -0.51; Ga -2.09 -0.47 0.34; O -1.30 -2.07 -0.24; O -2.28 1.32 0.08; Ga -0.28 -2.12 -1.80; Ga -0.43 0.49 2.73; Ga 1.71 1.36 1.78; O 2.74 0.34 0.65; O 1.50 -1.91 -1.46; O 0.80 2.05 -1.92; O 0.99 2.77 0.63; O -2.01 -0.48 2.20; O -0.59 -0.66 -2.91; Ga 0.63 0.78 -3.17", "its_own_atoms'_wavenumbers_cm⁻¹": [324, 305, 171], "trapped_electrons'_Kohn–Sham_level_from_the_conduction_edge_eV": {"r²SCAN": -1.05, "HSE06": -1.81, "DD-PBE0": -3.0, "HISS": -2.47, "HSE06, relaxed": -1.82}, "formation_energy_eV": {"r²SCAN": 0.45, "HSE06": 0.22, "DD-PBE0": -0.32, "HISS": -0.07, "HSE06, relaxed": 0.2}, "of_which_the_images'_correction_in_r²SCAN_eV": 0.11, "to_add_for_a_free_energy_eV": {"against": "1 bar of F₂ and 0.2 bar of O₂", "100 °C": -0.07}}], "between_the_charges'_forms_in_r²SCAN_Å": {"+1 and −1": 2.0}, "levels_from_the_conduction_edge_eV": {"(+1/−1)": {"r²SCAN": 0.33, "HSE06": 0.11, "DD-PBE0": -0.4, "HISS": -0.18, "HSE06, relaxed": 0.09}}, "stablest_of_these_charges_at_the_conduction_edge,_before_any_hop": {"r²SCAN": "+1", "HSE06": "+1", "DD-PBE0": "−1", "HISS": "−1", "HSE06, relaxed": "+1"}, "those_methods_agree_on_it": false, "formation_energy_of_this_site's_bare_vacancy,_before_any_settling_elsewhere,_by_charge_eV": {"+2": {"r²SCAN": 3.59, "HSE06": 3.89, "DD-PBE0": 5.06, "HISS": 4.87, "HSE06, relaxed": 3.93}, "0": {"r²SCAN": 3.88, "HSE06": 3.7, "DD-PBE0": 3.81, "HISS": 4.06, "HSE06, relaxed": 3.69}}, "energy_of_filling_it_from_½F₂,_with_electrons_at_the_conduction_edge_eV": {"from charge 0 to +1": {"r²SCAN": -4.09, "HSE06": -3.7, "DD-PBE0": -3.32, "HISS": -3.76, "HSE06, relaxed": -3.66}, "from charge +2 to +1": {"r²SCAN": -3.8, "HSE06": -3.89, "DD-PBE0": -4.57, "HISS": -4.57, "HSE06, relaxed": -3.91}}, "if_it_parts_into_that_vacancy_and_a_distant_ion": {"added_ions_compared_in_this_cell": 2, "formation_energy_of_the_lowest_at_−1_eV": {"r²SCAN": -3.64, "HSE06": -3.78, "DD-PBE0": -4.41, "HISS": -4.43, "HSE06, relaxed": -3.8}, "its_sum_with_the_neutral_vacancy's_eV": {"r²SCAN": 0.24, "HSE06": -0.07, "DD-PBE0": -0.59, "HISS": -0.37, "HSE06, relaxed": -0.11}, "that_sum_over_the_searched_form_at_−1_eV": {"r²SCAN": -0.2, "HSE06": -0.29, "DD-PBE0": -0.28, "HISS": -0.3, "HSE06, relaxed": -0.31}, "level_(+1/−1)_with_that_sum,_from_the_conduction_edge_eV": {"r²SCAN": 0.22, "HSE06": -0.04, "DD-PBE0": -0.54, "HISS": -0.34, "HSE06, relaxed": -0.07}}, "notes": ["At charge +1, this is the form into which it settled while its hops were searched, 0.07 eV under the first search's lowest in r²SCAN. ", "At charge +1, the film doesn't go back once the defect is undone, but in r²SCAN stays 0.25 eV over where it began.", "In r²SCAN, HSE06 and relaxed HSE06 it's a shallow donor here, unless the ion can leave its site behind, and this form at −1 is at most metastable."], "note_on_the_runs": "A run of rough relaxations has up to four, with the time of all and the steps of the longest.", "run_times": ["rough r²SCAN relaxations of a search, in our DFT code, 31 runs (168 atoms): 85 to 1,469 s each on 4 vCPUs (AMD EPYC, AMD EPYC 9755, Intel Xeon).", "relaxations with a learned potential, and not DFT (168 atoms): 5 s on one shared H100.", "r²SCAN relaxation and single point, in our DFT code, 4 runs (168 atoms): 192 to 286 s each on 8 vCPUs (AMD EPYC, AMD EPYC 9755, Intel Xeon).", "single points in HSE06, DD-PBE0, HISS, with the search for lower states, in our DFT code, 3 runs (168 atoms): 37 to 40 s each on one H100.", "HSE06 relaxation and single point, in our DFT code, 3 runs (168 atoms): 20 to 24 s each on one H100.", "r²SCAN force constants by finite differences, in our DFT code, 4 runs (168 atoms): 216 to 532 s each on 8 vCPUs (AMD EPYC, AMD EPYC 9755, Intel Xeon).", "the molecule F₂ in each method, with its modes, in our DFT code (2 atoms): 292 s on 8 vCPUs (AMD EPYC).", "the molecule O₂ in each method, in our DFT code (2 atoms): 43 s on one H200.", "rough r²SCAN relaxations of a search, in our DFT code (168 atoms): 7 s on one H200.", "r²SCAN relaxation and single point, in our DFT code (168 atoms): 11 s on one H200.", "single points in HSE06, DD-PBE0, HISS, with the search for lower states, in our DFT code (168 atoms): 36 s on one H200.", "HSE06 relaxation and single point, in our DFT code (168 atoms): 18 s on one H200.", "single points in r²SCAN, HSE06, DD-PBE0, HISS, with the search for lower states, in our DFT code (168 atoms): 130 s on one H200.", "single points in HSE06, with the search for lower states, in our DFT code (168 atoms): 34 s on one H200."]}